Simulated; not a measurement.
{"material": "P6₃/mmc NbSe₂(0001) on Pm-3m LaB₆(111)", "family": "joints between two conductors", "design": {"substrate": "LaB6", "film": "NbSe2", "fit": 1}, "method": "One abrupt interface between two stoichiometric slabs in vacuum, at 0 K, with the film strained to the substrate. Indices are on the axes of each space group's standard setting. Each crystal was relaxed beforehand in r²SCAN+rVV10 in VASP. The learned potential PET-MAD ranked its faces and endings, and with D3 chose the arrangement, and but for magnetic metals and some other magnets set the film's thinning and inner displacements and each slab's far face, which DFT holds as they are. r²SCAN+rVV10 in our DFT code (PAW, 480 eV, dipole correction) relaxed up to 6 Å on each side of the interface, and the same atoms of each slab alone, for up to three pairs of endings. The values are those of the pair with the highest work of separation less the cost of its two cuts, which is the potential's less what the bare slabs gain in DFT.", "check_against_measurements": {"summary": "The works were compared with published values for 30 pairs. The 6 pairs of solid elements, whose values rest on estimated surface energies, were 0.27 J/m² off (root mean square), but the 24 of a metal on a carbide, nitride or boride, mostly measured as liquid drops and then raised by 28% (the median by which the solid metals' calculated surface energies exceed their liquids' measured surface tensions), were 1.3 J/m² too high on average, and their differences hardly beat predicting none (1.15 against 1.26 J/m²). The work functions of 41 faces, nearly all of elements, were 0.31 eV off, and 0.11 eV too low on average. Works between other compounds, and the distance, are unchecked. About a fifth of the library was added after this comparison: most of its magnets, ordered alloys and semimetals, every crystal of over 24 atoms, and those with Pr, Nd or a noble gas.", "properties": {"work of separation": {"bar": "missed, with an error in a change of 1.18 J/m², against a bar of 0.45 and 1.44 for predicting no change", "least_change_taken_as_resolved": "1.45 J/m²"}, "contact potential": {"bar": "missed, with an error in a change of 0.41 eV, against a bar of 0.30 and 0.82 for predicting no change", "least_change_taken_as_resolved": "0.45 eV"}}}, "warnings": ["Nothing tests how far the two crystals would react in time, or whether this interface could be grown. Other faces, endings or oxygen contents can give very different values."], "substrate": {"formula": "LaB6", "space_group": "Pm-3m", "lattice_lengths_A": [4.148, 4.148, 4.148], "face": "(111)", "cells_in_the_ending": 1, "outer_planes_before_relaxing": "B₃, La at 0.5 Å, B₃ at 1.0 Å, B₃ at 2.4 Å", "on_the_relaxed_bare_face": "each element's outermost atom lies at a depth of 0.0 Å for B and 0.4 Å for La", "bare_work_function_eV": 3.89}, "film": {"formula": "NbSe2", "space_group": "P6_3/mmc", "lattice_lengths_A": [3.467, 3.467, 12.687], "face": "(0001)", "cells_in_the_ending": 1, "outer_planes_before_relaxing": "Se, Nb at 1.7 Å", "on_the_relaxed_bare_face": "each element's outermost atom lies at a depth of 0.0 Å for Se and 1.7 Å for Nb", "note": "The lattice lengths are the unstrained crystal's, and the bare levels the strained film's.", "bare_work_function_eV": 5.71}, "fit": "3 cells of NbSe₂(0001) on 1 of LaB₆(111), with [01-10] along [10-1], in 29.8 Å² and 53 atoms; the film is strained by −2.3% and −2.3% in the plane and +1.3% along its normal", "values": {"work_of_separation_J_per_m2": 0.86, "shortest_distance_across_A": 2.33, "contact_potential_eV": 1.82}, "standard_errors": {}, "definitions": {"work_of_separation_J_per_m2": "The energy to part the interface into two relaxed slabs, with the film still strained.", "shortest_distance_across_A": "The shortest distance between an atom of the substrate and one of the film.", "contact_potential_eV": "The film's work function less the substrate's, on the bare faces that join."}, "search": ["the learned potential PET-MAD, with D3's dispersion, relaxed 32 placings, and has a work of separation of 1.00 J/m² for this one", "LaB₆ ends, before relaxing and in one cell of its face, in B₃, La at 0.5 Å, B₃ at 1.0 Å, B₃ at 2.4 Å", "NbSe₂ ends, before relaxing and in one cell of its face, in Se, Nb at 1.7 Å"], "other_endings": [], "bonding": "shortest distance across 2.33 Å (Se–B, the film's atom first); contacts within 1.17 times their covalent radii and 0.7 Å of both atoms' shortest: Se–B 3.4 per nm² at 2.33 Å, Se–La 6.7 per nm² at 3.10–3.18 Å", "structure": {"cell_A": [[5.866, 0.0, 0.0], [-2.933, 5.08, 0.0], [0.0, 0.0, 35.84]], "symbols": "B B B La B B B B B B La B B B B B B La B B B B B B La B B B B B B La B B B Se Nb Se Se Nb Se Se Nb Se Se Nb Se Se Nb Se Se Nb Se", "substrate_atoms": 35, "positions_from_the_learned_potential_A": [[5.06, 0.46, 6.73], [2.94, 4.15, 6.72], [0.81, 0.46, 6.72], [-0.01, 3.38, 7.13], [3.8, 1.2, 7.45], [2.93, 2.69, 7.45], [2.07, 1.2, 7.45], [2.06, 2.2, 8.93], [2.93, 0.69, 8.93], [3.8, 2.2, 8.93], [2.94, 5.07, 9.49], [0.88, 2.88, 9.91], [-0.0, 4.4, 9.91], [-0.88, 2.88, 9.91], [-0.88, 3.9, 11.35], [-0.0, 2.37, 11.35], [0.88, 3.9, 11.35], [2.93, 1.69, 11.83], [-2.06, 4.57, 12.34], [-0.01, 1.01, 12.34], [2.05, 4.58, 12.36], [5.01, 0.52, 13.8], [2.95, 4.08, 13.8], [0.9, 0.52, 13.75], [0.02, 3.39, 14.16], [3.83, 1.21, 14.79], [2.96, 2.71, 14.78], [2.08, 1.2, 14.71], [1.99, 2.17, 16.18], [2.87, 0.65, 16.18], [3.73, 2.16, 16.3], [2.93, 5.07, 16.76], [0.68, 2.87, 16.84], [-0.11, 4.25, 16.84], [-0.94, 2.85, 17.29], [-0.35, 1.0, 29.12], [0.63, 2.69, 27.42], [-0.35, 1.0, 25.74], [-1.31, 2.68, 22.78], [0.65, 2.69, 21.11], [-1.29, 2.7, 19.41], [2.58, 2.69, 29.12], [-2.31, 4.39, 27.42], [2.58, 2.69, 25.74], [1.62, 4.41, 22.77], [-2.26, 4.4, 21.13], [1.64, 4.4, 19.44], [-0.35, 4.39, 29.12], [3.56, 1.0, 27.42], [-0.35, 4.39, 25.74], [1.62, 1.01, 22.81], [3.54, 1.01, 21.09], [1.59, 1.0, 19.39]], "relaxed_positions_A": [[5.06, 0.46, 6.73], [2.94, 4.15, 6.72], [0.81, 0.46, 6.72], [-0.01, 3.38, 7.13], [3.8, 1.2, 7.45], [2.93, 2.69, 7.45], [2.07, 1.2, 7.45], [2.06, 2.2, 8.93], [2.93, 0.69, 8.93], [3.8, 2.2, 8.93], [2.94, 5.07, 9.49], [0.88, 2.88, 9.91], [-0.0, 4.4, 9.91], [-0.88, 2.88, 9.91], [-0.88, 3.9, 11.35], [0.0, 2.37, 11.35], [0.88, 3.9, 11.35], [2.93, 1.69, 11.83], [-2.05, 4.57, 12.32], [0.0, 1.01, 12.33], [2.05, 4.57, 12.34], [5.01, 0.51, 13.78], [2.95, 4.06, 13.78], [0.9, 0.5, 13.75], [0.02, 3.39, 14.19], [3.84, 1.2, 14.76], [2.95, 2.7, 14.75], [2.08, 1.17, 14.71], [2.0, 2.16, 16.15], [2.91, 0.65, 16.17], [3.76, 2.17, 16.25], [2.93, 5.06, 16.85], [0.71, 2.84, 16.88], [-0.06, 4.26, 16.91], [-0.92, 2.88, 17.19], [-0.55, 1.09, 29.23], [0.43, 2.78, 27.53], [-0.55, 1.09, 25.85], [-1.52, 2.82, 22.84], [0.43, 2.82, 21.15], [-1.5, 2.8, 19.45], [2.38, 2.78, 29.23], [-2.5, 4.48, 27.53], [2.38, 2.78, 25.85], [1.41, 4.51, 22.82], [-2.5, 4.5, 21.14], [1.38, 4.52, 19.48], [-0.55, 4.48, 29.23], [3.36, 1.09, 27.53], [-0.55, 4.47, 25.85], [1.4, 1.12, 22.83], [3.35, 1.14, 21.15], [1.4, 1.13, 19.45]], "largest_force_eV_per_A": 0.064}, "run_times": ["structure search with the learned potential PET-MAD and D3 (53 atoms): 109 s on 16 vCPUs (AMD EPYC).", "r²SCAN+rVV10 relaxation of a slab in our DFT code, 3 runs (18 to 53 atoms): 21 to 127 s each on 16 vCPUs (AMD EPYC).", "r²SCAN+rVV10 single point of a slab in our DFT code, 3 runs (18 to 53 atoms): 18 to 40 s each on 16 vCPUs (AMD EPYC)."]}